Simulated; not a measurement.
{"formula": "MnCrO4", "space_group": "P2/c", "property": "magnetocrystalline anisotropy and orbital moments", "method": {"name": "r²SCAN with spin–orbit coupling, by second variation with a local stand-in for r²SCAN's exchange–correlation kernel in the spins' response", "program": "dft", "known_error": "On 20 ferromagnetic metals in our tests, given their measured structures and orders, it had the measured easy direction for 15 and the anisotropy constant within a factor of two for 10, but another order can reverse its sign."}, "notes": ["The finest k-mesh has 3,168 points, with 72 empty bands and a smearing of 0.1 eV.", "An element's sites are numbered as they come in the structure.", "The remaining notes are on the crystal's structure and ground state.", "r²SCAN+U can choose the wrong magnetic order, or give one to a crystal that really has none."], "caution": "The crystal's structure or ground state is in some doubt; see the notes after the results.", "structure": {"cell": {"a": 4.287, "b": 5.316, "c": 4.881, "beta": 89.3}, "sites": [["Mn", "2e", 0, 0.142, 0.25], ["Cr", "2f", 0.5, 0.6405, 0.25], ["O", "4g", 0.2345, 0.1144, 0.9191], ["O", "4g", 0.2622, 0.3873, 0.4172]], "relaxed_in": "r²SCAN+U (U = 1.7 eV on Mn and 1 eV on Cr)", "starting_structure": "a guess, made by putting other elements into another crystal's structure, and relaxing or resizing it with learned potentials"}, "values": {"anisotropy_constant_MJ_per_m3": null}, "ground_state": {"method": "r²SCAN+U", "program": "dft", "energy_above_hull_meV_per_atom": 46, "magnetic_order": "ferromagnetic"}, "notes_on_the_results": {"notes": ["None of the figures below is given as a value, since it is an oxide or a halide that comes out as a metal, which is often false and then spoils the anisotropy.", "Spin–orbit coupling is added to the collinear state by second variation. In r²SCAN the spin moments within atomic spheres are Mn 2.57, Cr 1.77, O2 −0.05 μB. This calculation leaves out the U, so its moments and gap differ from the ground state's. The net spin moment gives μ₀M = 1.05 T. The magnetic atoms are taken to be those of Mn and Cr.", "The easiest direction comes out as b. Spins along [−0.73 0 1] cost 0.0328 meV per magnetic atom more, and along [1 0 0.56], the hardest, 0.1189. The barrier between the first two is K = 0.189 MJ/m³, to within about 0.008 from the k-points and their smearing.", "Orbital moments within atomic spheres, in second variation, with the spins along b and then along [−0.73 0 1], and positive where parallel to the atom's spin: Mn −0.017 and −0.016; Cr −0.039 and −0.035 μB.", "The remaining notes are on the crystal's structure and ground state.", "The gap depends on the magnetic order: on the k-points of the final runs in r²SCAN+U, an order with opposed spins at +10.1 meV per Mn or Cr atom has a gap of about 0.4 eV, where the given order has none.", "The crystal comes out as a metal with its U, which suits insulators: a U favours moments, and an order of charges or orbitals that would open a gap can be missed."]}, "run_times": {"this_property": ["r²SCAN single point with force-theorem magnetic anisotropy, 2 runs (12 atoms, 396 k-points, spin-polarised): 36 s and 1.8 min (3,168-point k-mesh for the non-self-consistent bands) on 16 vCPUs (AMD EPYC).", "pymatgen, Ewald sums of magnetic dipoles: 1 s on 4 vCPUs (Intel Xeon).", "Together these used 38 vCPU-minutes."]}}